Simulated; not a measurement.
{"formula": "LiAgSn2Br6", "space_group": "R3", "property": "relaxed structure and formation energy", "method": {"name": "r²SCAN+rVV10", "program": "dft"}, "notes": ["A learned potential took the relaxation's first steps, and DFT finished it. No distortion of lower symmetry was looked for, except any that an order of spins or orbitals brings, so the crystal may be unstable against one.", "The values with spin–orbit coupling rest on a further run, with no atom moved. All the others leave it out.", "The hull is built from a list of measured and predicted phases of these elements, in the same method. Most of those were relaxed by a learned potential and then loosely by DFT, which in a few left the potential's cell as it was.", "In our tests the cohesive energies of 22 transition metals missed by 0.4 eV per atom on average, and a compound carries its elements' errors in proportion.", "A label such as Sn1 counts that element's sites, in the structure's order.", "The formation energy is relative to bcc Li, fcc Ag, grey Sn and solid Br₂.", "Our list of phases has no other structure of this formula, so none was compared.", "r²SCAN+rVV10 puts Cu's and Ag's filled d levels too high, so such a compound's gap is typically 1 to 2 eV too narrow, and can close.", "With spin–orbit coupling a gap in r²SCAN+rVV10 is usually too narrow, so it needn't be nearer the real one than the gap without."], "structure": {"cell": {"a": 7.365, "c": 19.167}, "sites": [["Li", "3a", 0, 0, 0], ["Ag", "3a", 0, 0, 0.4961], ["Sn", "3a", 0, 0, 0.1916], ["Sn", "3a", 0, 0, 0.6875], ["Br", "9b", 0.0049, 0.3931, 0.2634], ["Br", "9b", 0.0252, 0.6295, 0.7619]], "relaxed_in": "r²SCAN+rVV10", "before_relaxation": {"source": "a calculated one from the Alexandria database", "space_group": "R3", "cell": {"a": 7.434, "c": 19.841}, "sites": [["Li", "3a", 0, 0, 0], ["Ag", "3a", 0, 0, 0.495], ["Sn", "3a", 0, 0, 0.1902], ["Sn", "3a", 0, 0, 0.6862], ["Br", "9b", 0.0063, 0.3832, 0.2651], ["Br", "9b", 0.0259, 0.6387, 0.7633]]}}, "values": {"formation_energy_eV_per_atom": -0.898, "energy_above_hull_meV_per_atom": 36, "cohesive_energy_eV_per_atom": 2.96, "band_gap_eV": 2.95, "gap_is_direct": false, "least_direct_gap_eV": 3.05, "density_g_per_cm3": 4.6, "volume_Å3_per_atom": 30.01, "magnetic_order": "none", "formation_energy_with_spin_orbit_eV_per_atom": -0.889, "band_gap_with_spin_orbit_eV": 2.79, "least_direct_gap_with_spin_orbit_eV": 2.8, "dimensions_of_bonding": 3, "is_polar": true, "nearest_neighbours_Å": {"Li–Br": 2.66, "Ag–Br": 2.77, "Sn–Br": 2.83}, "neighbours": {"Li": "6 Br (3 at 2.66 and 3 at 2.82 Å) [LiBr₆ octahedron, angles 83 to 97°]", "Ag": "6 Br (3 at 2.77 and 3 at 2.96 Å) [AgBr₆ octahedron, angles 82 to 100°]", "Sn1": "6 Br (3 at 2.83 and 3 at 3.19 Å)", "Sn2": "6 Br (3 at 2.84 and 3 at 3.17 Å)", "Br1": "1 Li at 2.66 Å, 2 Sn at 2.84 and 3.19 Å and 1 Ag at 2.96 Å", "Br2": "1 Ag at 2.77 Å, 1 Li at 2.82 Å and 2 Sn at 2.83 and 3.17 Å"}, "shortest_distances_of_other_pairs_Å": {"Ag–Sn": 3.67, "Li–Sn": 3.67}, "lowest_mixture_of_other_formulas": [{"formula": "SnBr2", "space_group": "Pnma", "share_of_atoms": 0.6, "formation_energy_eV_per_atom": -0.832, "structure_is_from": "the Materials Project"}, {"formula": "AgBr", "space_group": "Fm-3m", "share_of_atoms": 0.2, "formation_energy_eV_per_atom": -0.436, "structure_is_from": "the Materials Project"}, {"formula": "LiBr", "space_group": "Fm-3m", "share_of_atoms": 0.2, "formation_energy_eV_per_atom": -1.736, "structure_is_from": "the Materials Project"}], "energy_above_that_mixture_meV_per_atom": 36}, "notes_on_the_results": {"notes": ["Through its 6 Br, Li shares a face with 1 Sn, edges with 3 Sn, and corners with 6 Ag and 3 Sn. Through its 6 Br, Ag shares a face with 1 Sn, edges with 3 Sn, and corners with 6 Li and 3 Sn. Through its 6 Br, Sn1 shares a face with 1 Li, edges with 3 Ag, and corners with 3 Li and 6 Sn (Sn–Br–Sn 122 to 127°). Through its 6 Br, Sn2 shares a face with 1 Ag, edges with 3 Li, and corners with 3 Ag and 6 Sn (Sn–Br–Sn 122 to 127°).", "No moments survive from a start with parallel spins.", "The band gap is indirect, from Γ to a point near k = (0.02, 0.31, 0.48). The least direct gap lies at a point near k = (0, 0.17, 0.17). Here k is in the reciprocal axes of the conventional cell."], "on_the_method": {"known_error": "On compounds with a large volume per atom in our tests, it missed measured formation enthalpies by 0.06 eV per atom and volumes by 1.7% on average. Its competing phases and elements may have used any of our builds. Put on one zero, their energies agreed within 0.13 meV per atom in nine of ten, but about one magnetic run in fifty ended in another state."}}, "run_times": {"relaxation_and_ground_state": ["The learned potential PET-MAD, first guess at the structure, which DFT may not use (10 atoms): 12 s on 4 vCPUs (AMD EPYC).", "r²SCAN+rVV10 single point, 3 runs (10 atoms): from 9 s (25 k-points) to 34 s (5×5×5 k-mesh) on 4 vCPUs (Intel Xeon), summing to 63 s.", "r²SCAN+rVV10 relaxation (10 atoms, 3×3×3 k-mesh, 8 steps): 31 s on 4 vCPUs (Intel Xeon).", "r²SCAN+rVV10 single point with band energies, 2 runs (10 atoms, 3×3×3 k-mesh): 17 s (bands at 15 k-points) and 32 s (bands at 41 k-points) on 4 vCPUs (Intel Xeon).", "r²SCAN+rVV10 single point with band energies (10 atoms, 3×3×3 k-mesh, bands at 48 k-points): 9 s on 16 vCPUs (Intel Xeon).", "r²SCAN+rVV10+SOC single point with band energies, 2 runs (10 atoms, 25 k-points): 12 s (with a search for the band edges over many further k-points) and 15 s (bands at 10 k-points) on 16 vCPUs (Intel Xeon).", "Together these used 20 vCPU-minutes."]}}